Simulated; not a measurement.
{"material": "Mg(0001) on Hf-ended HfB₂(0001) (aluminium diboride structure)", "family": "metal films on borides", "design": {"metal": "Mg(0001)", "substrate": "HfB2(0001):Hf"}, "interface": "Mg(0001) on Hf-ended HfB₂(0001) (aluminium diboride structure)", "metal_structure": "hcp", "model": "A clean film on a clean face, at 0 K. It is strained to a common cell with at least six of its atoms to a layer, and never to a smaller one or a multiple of that, even where the two lattices match, so it usually meets the face at many different sites. The work of adhesion is the work to part them, or twice the metal's surface energy if that is less. The contact angle follows from it by the Young–Dupré equation.", "method": "r²SCAN+rVV10 with PAW at 450 eV, in the DFT code. The learned potential PET-MAD searched for the face's reconstruction and the film's placing, and DFT relaxed the lowest that it found, with the ceramic's lower half held and the film's outer layers rigid. There is no dipole correction. Each material's crystal and surface energy, and an insulator's band edges, were calculated once beforehand, and aren't among this design's timed runs.", "check_against_measurements": {"summary": "The work of adhesion was compared with published wetting, mostly read at second hand (Samsonov 1973, Passerone 2006 and 2007, and others). Nearly all is of liquid drops, whose works were divided by 0.78, the median ratio of the liquids' measured tensions to the calculated surface energies. On 18 pairs, changes were 1.21 J/m² off, against 1.36 for predicting none. All 18 were calculated to wet fully, though 13 were measured at over 90°, perhaps on oxidised faces. Each value is then twice the metal's surface energy, whatever the substrate. With one disputed pair, Cu on TiB₂, the method is no better than predicting no change. The height is unchecked. Those pairs are all on TiB₂, ZrB₂ and HfB₂, so the other borides are unchecked, as are films of Sb, Bi and compounds.", "properties": {"work of adhesion": {"bar": "missed, with an error in a change of 1.21 J/m² where at most 0.45 was allowed, and 55% of signs right where 80% were needed", "least_change_taken_as_resolved": "1.3 J/m²"}}}, "work_of_adhesion_J_per_m2": 1.33, "work_to_part_J_per_m2": 2.56, "work_to_part_before_sides_relax_J_per_m2": 2.65, "work_to_part_by_PET_MAD_J_per_m2": 2.81, "given_back_as_sides_relax_J_per_m2": {"film": 0.08, "ceramic": 0.01}, "contact_angle_degrees": 0, "metal_surface_energy_J_per_m2": 0.66, "ceramic_surface_energy_mean_of_both_faces_J_per_m2": 4.41, "first_layer_above_highest_ceramic_atom_angstrom": 2.7, "first_layer_to_nearest_ceramic_atom": {"Mg–Hf": {"least_angstrom": 2.94, "mean_angstrom": 3.01, "film_atoms": 7, "film_atoms_near_the_least": 7, "near_means_within_angstrom": 0.35}, "Mg–B": {"least_angstrom": 4.33, "mean_angstrom": 4.45, "film_atoms": 7, "film_atoms_near_the_least": 7, "near_means_within_angstrom": 0.35}}, "in_the_top_angstrom_of_a_cell_of_the_bare_face": "1 Hf", "area_angstrom2": 59.5, "film_principal_strains": [-0.0162, -0.0162], "angle_as_laid_between_film_shortest_in_plane_bond_and_face_shortest_repeat_degrees": 21.8, "k_mesh": [4, 4, 1], "structure_relaxed_by_PET_MAD": {"cell_angstrom": [[-7.831, 2.713, 0.0], [-6.265, -5.425, 0.0], [0.0, 0.0, 30.038]], "elements": ["Hf", "Hf", "Hf", "Hf", "Hf", "Hf", "Hf", "B", "B", "B", "B", "B", "B", "B", "B", "B", "B", "B", "B", "B", "B", "Hf", "Hf", "Hf", "Hf", "Hf", "Hf", "Hf", "B", "B", "B", "B", "B", "B", "B", "B", "B", "B", "B", "B", "B", "B", "Hf", "Hf", "Hf", "Hf", "Hf", "Hf", "Hf", "B", "B", "B", "B", "B", "B", "B", "B", "B", "B", "B", "B", "B", "B", "Mg", "Mg", "Mg", "Mg", "Mg", "Mg", "Mg", "Mg", "Mg", "Mg", "Mg", "Mg", "Mg", "Mg", "Mg", "Mg", "Mg", "Mg", "Mg", "Mg", "Mg", "Mg", "Mg", "Mg", "Mg", "Mg", "Mg", "Mg"], "positions_angstrom": [[-10.928, -2.747, 14.054], [-9.41, 0.029, 14.066], [-7.831, -2.705, 14.054], [-6.312, -0.01, 14.049], [-4.675, -2.713, 14.065], [-3.142, -0.012, 14.068], [-7.81, 2.765, 14.048], [-4.702, 0.898, 12.363], [-9.396, -1.804, 12.361], [-7.832, -4.516, 12.361], [-6.265, -1.807, 12.36], [-12.518, -1.805, 12.361], [-3.133, -1.804, 12.355], [-7.837, 0.916, 12.362], [-9.395, -3.621, 12.356], [-7.84, -0.9, 12.356], [-6.261, -3.608, 12.356], [-4.704, -0.904, 12.362], [-10.959, -0.906, 12.363], [-1.565, -0.895, 12.362], [-6.264, 1.81, 12.363], [-10.962, -2.711, 10.626], [-9.398, 0.004, 10.624], [-7.832, -2.71, 10.622], [-6.267, 0.002, 10.627], [-4.698, -2.71, 10.623], [-3.133, 0.002, 10.624], [-0.0, 0.005, 10.627], [-4.698, 0.904, 8.891], [-9.397, -1.808, 8.891], [-7.831, -4.521, 8.891], [-6.265, -1.808, 8.891], [-12.529, -1.808, 8.891], [-3.132, -1.808, 8.891], [-7.831, 0.904, 8.891], [-9.397, -3.617, 8.891], [-7.831, -0.904, 8.891], [-6.265, -3.617, 8.891], [-4.698, -0.904, 8.891], [-10.963, -0.904, 8.891], [-1.566, -0.904, 8.891], [-6.265, 1.808, 8.891], [-10.963, -2.713, 7.114], [-9.397, -0.0, 7.114], [-7.831, -2.713, 7.114], [-6.265, -0.0, 7.114], [-4.698, -2.713, 7.114], [-3.132, -0.0, 7.114], [0.0, 0.0, 7.114], [-4.698, 0.905, 5.5], [-9.396, -1.808, 5.5], [-7.83, -4.521, 5.5], [-6.264, -1.808, 5.5], [-12.529, -1.808, 5.5], [-3.132, -1.808, 5.5], [-7.83, 0.905, 5.5], [-9.398, -3.617, 5.5], [-7.832, -0.905, 5.5], [-6.265, -3.617, 5.5], [-4.699, -0.905, 5.5], [-10.964, -0.905, 5.5], [-1.567, -0.905, 5.5], [-6.265, 1.808, 5.5], [-14.437, -3.58, 16.783], [-8.926, -4.02, 16.667], [-11.679, -1.971, 16.766], [-13.987, -0.171, 16.67], [-8.506, -1.079, 16.676], [-17.288, -4.475, 16.694], [-11.65, -5.09, 16.795], [-12.59, -3.552, 19.379], [-15.026, -1.619, 19.318], [-9.693, -2.414, 19.312], [-12.164, -0.423, 19.359], [-6.77, -1.21, 19.321], [-15.512, -4.765, 19.364], [-10.075, -5.491, 19.363], [-14.38, -3.297, 21.976], [-9.01, -4.072, 21.976], [-11.472, -2.135, 21.976], [-13.933, -0.197, 21.976], [-8.563, -0.972, 21.976], [-17.289, -4.46, 21.976], [-11.919, -5.235, 21.976], [-12.59, -3.556, 24.538], [-15.051, -1.618, 24.538], [-9.682, -2.393, 24.538], [-12.143, -0.455, 24.538], [-6.773, -1.23, 24.538], [-15.499, -4.718, 24.538], [-10.129, -5.493, 24.538]]}, "structure_relaxed_by_DFT": {"cell_angstrom": [[-7.831, 2.713, 0.0], [-6.265, -5.425, 0.0], [0.0, 0.0, 30.038]], "elements": ["Hf", "Hf", "Hf", "Hf", "Hf", "Hf", "Hf", "B", "B", "B", "B", "B", "B", "B", "B", "B", "B", "B", "B", "B", "B", "Hf", "Hf", "Hf", "Hf", "Hf", "Hf", "Hf", "B", "B", "B", "B", "B", "B", "B", "B", "B", "B", "B", "B", "B", "B", "Hf", "Hf", "Hf", "Hf", "Hf", "Hf", "Hf", "B", "B", "B", "B", "B", "B", "B", "B", "B", "B", "B", "B", "B", "B", "Mg", "Mg", "Mg", "Mg", "Mg", "Mg", "Mg", "Mg", "Mg", "Mg", "Mg", "Mg", "Mg", "Mg", "Mg", "Mg", "Mg", "Mg", "Mg", "Mg", "Mg", "Mg", "Mg", "Mg", "Mg", "Mg", "Mg", "Mg"], "positions_angstrom": [[-10.934, -2.744, 14.056], [-9.409, 0.024, 14.057], [-7.835, -2.711, 14.048], [-6.309, -0.014, 14.052], [-4.681, -2.718, 14.057], [-3.146, -0.013, 14.059], [-7.817, 2.753, 14.052], [-4.705, 0.899, 12.375], [-9.4, -1.808, 12.375], [-7.831, -4.521, 12.376], [-6.267, -1.808, 12.375], [-12.524, -1.81, 12.374], [-3.134, -1.808, 12.368], [-7.834, 0.91, 12.374], [-9.399, -3.621, 12.37], [-7.837, -0.902, 12.369], [-6.262, -3.615, 12.37], [-4.705, -0.906, 12.379], [-10.961, -0.908, 12.378], [-1.566, -0.899, 12.377], [-6.266, 1.808, 12.379], [-10.963, -2.714, 10.646], [-9.399, 0.001, 10.645], [-7.832, -2.713, 10.644], [-6.267, -0.0, 10.646], [-4.698, -2.713, 10.645], [-3.134, -0.001, 10.645], [0.0, 0.002, 10.646], [-4.698, 0.904, 8.891], [-9.397, -1.808, 8.891], [-7.831, -4.521, 8.891], [-6.265, -1.808, 8.891], [-12.529, -1.808, 8.891], [-3.132, -1.808, 8.891], [-7.831, 0.904, 8.891], [-9.397, -3.617, 8.891], [-7.831, -0.904, 8.891], [-6.265, -3.617, 8.891], [-4.698, -0.904, 8.891], [-10.963, -0.904, 8.891], [-1.566, -0.904, 8.891], [-6.265, 1.808, 8.891], [-10.963, -2.713, 7.114], [-9.397, 0.0, 7.114], [-7.831, -2.713, 7.114], [-6.265, 0.0, 7.114], [-4.698, -2.713, 7.114], [-3.132, 0.0, 7.114], [0.0, 0.0, 7.114], [-4.698, 0.905, 5.5], [-9.396, -1.808, 5.5], [-7.83, -4.521, 5.5], [-6.264, -1.808, 5.5], [-12.529, -1.808, 5.5], [-3.132, -1.808, 5.5], [-7.83, 0.905, 5.5], [-9.398, -3.617, 5.5], [-7.832, -0.905, 5.5], [-6.265, -3.617, 5.5], [-4.699, -0.905, 5.5], [-10.964, -0.905, 5.5], [-1.567, -0.905, 5.5], [-6.265, 1.808, 5.5], [-14.426, -3.56, 16.832], [-8.938, -4.034, 16.704], [-11.669, -1.984, 16.808], [-13.982, -0.17, 16.709], [-8.524, -1.075, 16.713], [-17.277, -4.479, 16.698], [-11.666, -5.128, 16.831], [-12.588, -3.558, 19.391], [-15.02, -1.629, 19.336], [-9.695, -2.424, 19.333], [-12.169, -0.416, 19.373], [-6.768, -1.213, 19.336], [-15.516, -4.787, 19.378], [-10.059, -5.499, 19.375], [-14.375, -3.296, 21.959], [-9.005, -4.072, 21.959], [-11.466, -2.134, 21.959], [-13.927, -0.196, 21.959], [-8.557, -0.971, 21.959], [-17.283, -4.459, 21.959], [-11.913, -5.234, 21.959], [-12.585, -3.555, 24.522], [-15.046, -1.617, 24.522], [-9.676, -2.392, 24.522], [-12.137, -0.455, 24.522], [-6.768, -1.23, 24.522], [-15.493, -4.718, 24.522], [-10.124, -5.492, 24.522]]}, "work_of_adhesion_is_capped": "The calculated work to part is larger than the metal's own work of cohesion, so the work of adhesion is the latter. The work to part is the interface's, and a margin of under about 0.1 J/m² doesn't settle which would break first.", "run_times": ["search of a film's placings with PET-MAD (91 atoms): 25 s on 16 vCPUs (AMD EPYC).", "r²SCAN+rVV10 relaxation of a slab, 5 runs (28 to 91 atoms): 21 to 312 s each on 16 vCPUs (Intel Xeon)."]}